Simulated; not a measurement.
{"formula": "Ni3O4", "space_group": "C2/m", "property": "plasma frequency and Fermi velocity", "method": {"name": "r²SCAN+U (U = 2.4 eV on Ni)", "program": "The DFT code and BoltzTraP2 26.3.1", "known_error": "In our tests on 28 metals, its plasma frequencies missed the measured ones by 13% in the median and were mostly too high, most of all in the magnets Fe and FeSn, at 1.7 and 2.6 times the measured."}, "notes": ["BoltzTraP2 interpolated the bands from 1152 irreducible k-points. The sums over the Fermi surface are at 300 K, without spin–orbit coupling. The plasma frequency is Drude's, unscreened. All electrons are taken to have one mean free path λ, which isn't calculated. Correlations that make electrons heavier are left out.", "These figures depend on the U, and this method can leave a real Mott insulator metallic.", "These are the figures of the magnetic order that is given, and can change much with that order.", "The remaining notes are on the crystal's structure and ground state.", "r²SCAN+U can choose the wrong magnetic order, or give one to a crystal that really has none."], "caution": "Some of these results are doubtful; see the notes after them.", "values": {"plasma_frequency_eV": 0.24, "rms_fermi_velocity_1e5_m_per_s": 1.01, "resistivity_times_mean_free_path_1e-16_ohm_m2": 909, "lowest_plasma_frequency_eV": 0.03, "highest_plasma_frequency_eV": 0.31, "resistivity_times_mean_free_path_along_best_axis_1e-16_ohm_m2": 564, "resistivity_times_mean_free_path_along_worst_axis_1e-16_ohm_m2": null, "spin_polarisation_of_current_percent": 100}, "structure": {"cell": {"a": 19.115, "b": 2.834, "c": 5.093, "beta": 93.17}, "sites": [["Ni", "2a", 0, 0, 0], ["Ni", "2d", 0, 0.5, 0.5], ["Ni", "4i", 0.1258, 0, 0.3745], ["Ni", "4i", 0.2429, 0, 0.7501], ["O", "4i", 0.0518, 0, 0.6536], ["O", "4i", 0.2002, 0, 0.1116], ["O", "4i", 0.3092, 0, 0.4337], ["O", "4i", 0.4422, 0, 0.7836]], "relaxed_in": "r²SCAN+U (U = 2.4 eV on Ni)", "starting_structure": "a calculated one from the Materials Project"}, "ground_state": {"method": "r²SCAN+U", "program": "dft", "energy_above_hull_meV_per_atom": 57, "magnetic_order": "ferrimagnetic", "kind_of_order_is_decided_in_this_method": false}, "notes_on_the_results": {"notes": ["The plasma frequency is 0.31 eV along c, 0.28 along b and 0.03 normal to the bc plane, with a root mean square of 0.24.", "The resistivity times λ is 564 × 10⁻¹⁶ Ω m² along c, 669 along b and 30000 normal to the bc plane, with a harmonic mean of 909. A product of over 999 isn't given as a value, since it is only rough, and the k-mesh's noise can make it far too low.", "The mean plasma frequency is 0.24 eV for the majority spin and 0.00 eV for the minority spin, which add in squares. In these sums the two spins have 0.02 and 0.00 states per eV and atom. With one relaxation time, the current's spin polarisation is 100%, in favour of the majority spin.", "A plasma frequency under 0.2 eV may be mostly the k-mesh's noise.", "In this method it has few carriers, whose number rests on a slight overlap of the bands, so these figures are only rough.", "The remaining notes are on the crystal's structure and ground state.", "Another structure of this formula, one built by analogy with a form of Mn₃O₄, in space group Fd-3m, lies 7 meV per atom below the crystal.", "The magnetic order is undecided, since the lowest states are too close to rank with confidence.", "The crystal comes out as a metal with its U, which suits insulators: a U favours moments, and an order of charges or orbitals that would open a gap can be missed."]}, "run_times": {"this_property": ["r²SCAN+U single point with band energies, 6 runs (14 atoms, 800 k-points, spin-polarised): from 32 s (bands at 146 k-points) to 51 s (bands at 576 k-points) on 16 vCPUs (AMD EPYC), summing to 4.3 min.", "BoltzTraP2, band interpolation and Boltzmann transport, 3 runs (14 atoms, 4 bands): from 2 s (146 irreducible k-points) to 6 s (1,152 irreducible k-points) on 4 vCPUs (Intel Xeon), summing to 11 s.", "Together these used 69 vCPU-minutes."]}}